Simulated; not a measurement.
{"formula": "Ca2Mg2Al15", "space_group": "R-3m", "property": "electric field gradients and quadrupole couplings", "method": {"name": "r²SCAN", "program": "dft", "known_error": "In our tests on 74 crystals, 83 quadrupole couplings of various elements lay typically 10% from the measured ones, and within 25% four times in five, though small ones can be far off."}, "notes": ["The gradients are for atoms at rest. Vzz is the tensor's principal value of largest size. A coupling is the size of eQVzz/h, for the isotope's tabulated quadrupole moment Q (Stone, IAEA, INDC(NDS)-0833, 2021). A site's number counts its element's sites in the structure's order."], "caution": "Some of these results are doubtful; see the notes after them.", "structure": {"cell": {"a": 9.455, "c": 13.856}, "sites": [["Ca", "6c", 0, 0, 0.3496], ["Mg", "6c", 0, 0, 0.1034], ["Al", "9d", 0.5, 0, 0.5], ["Al", "18f", 0.2948, 0, 0], ["Al", "18h", 0.1645, 0.8355, 0.4849]], "relaxed_in": "r²SCAN", "starting_structure": "a calculated one from the Alexandria database"}, "values": {"sites": {"Ca": {"Vzz_1e21_V_per_m2": 0.72, "asymmetry": 0.0, "isotope": "43Ca", "quadrupole_coupling_size_MHz": 0.709, "highest_NQR_line_MHz": 0.152}, "Mg": {"Vzz_1e21_V_per_m2": 0.2, "asymmetry": 0.0, "isotope": "25Mg", "quadrupole_coupling_size_MHz": 0.943, "highest_NQR_line_MHz": 0.283}, "Al1": {"Vzz_1e21_V_per_m2": 0.83, "asymmetry": 0.07, "Vzz_axis": "at 49° to its shortest bond (to Al)", "isotope": "27Al", "quadrupole_coupling_size_MHz": 2.93, "highest_NQR_line_MHz": 0.877}, "Al2": {"Vzz_1e21_V_per_m2": -0.61, "asymmetry": 0.75, "Vzz_axis": "at 22° to its shortest bond (to Al)", "isotope": "27Al", "quadrupole_coupling_size_MHz": 2.18, "highest_NQR_line_MHz": 0.6}, "Al3": {"Vzz_1e21_V_per_m2": 1.11, "asymmetry": 0.54, "Vzz_axis": "at 76° to its shortest bond (to Al)", "isotope": "27Al", "quadrupole_coupling_size_MHz": 3.93, "highest_NQR_line_MHz": 1.12}}}, "ground_state": {"method": "r²SCAN", "program": "dft", "energy_above_hull_meV_per_atom": 19, "magnetic_order": "none"}, "notes_on_the_results": {"notes": ["At Al1, a coarser mesh of k-points changes the gradient by 6%.", "By Löwdin's projections, Al1's p orbital along the axis of Vzz holds 0.77 electrons, and the two across it 0.80 each on average; Al2's p orbital along the axis of Vzz holds 0.72 electrons, and the two across it 0.76 each on average; Al3's p orbital along the axis of Vzz holds 0.70 electrons, and the two across it 0.77 each on average. These counts move charge from anions to cations, so they compare only between sites with like neighbours, and to about 0.03 electron. In our tests an imbalance of under 0.2 electron followed the gradient poorly.", "At Ca and Mg, a coarser mesh of k-points may change the gradient by up to a quarter, or by 0.04 × 10²¹ V/m² where it is small."]}, "run_times": {"this_property": ["r²SCAN single point with electric field gradients, 2 runs (19 atoms): 6 s (7×7×7 k-mesh) and 10 s (9×9×9 k-mesh) on 16 vCPUs (AMD EPYC).", "r²SCAN single point (19 atoms, 7×7×7 k-mesh): 8 s on 16 vCPUs (AMD EPYC).", "Together these used 6.4 vCPU-minutes."]}}